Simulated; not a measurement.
{"formula": "AcAu2In2", "space_group": "I4/mmm", "property": "Mössbauer parameters", "of": {"nucleus": "197Au"}, "method": {"name": "r²SCAN", "program": "dft", "known_error": "Those of linear gold(I) were 11 to 38% too small, and those of square-planar gold(III) up to 1.9 mm/s off, most of all where the measured one is near zero."}, "notes": ["Spin–orbit coupling is left out, which can move the gradients at and beside Au and In. In our tests it moved some heavy elements' by next to nothing, and Bi's in Bi₂Se₃ by over half.", "The line was fitted to shifts from −1.47 to +2.45 mm/s, so one outside that range may be further off."], "structure": {"cell": {"a": 4.465, "c": 12.537}, "sites": [["Ac", "2a", 0, 0, 0], ["Au", "4e", 0, 0, 0.3901], ["In", "4d", 0, 0.5, 0.25]], "relaxed_in": "r²SCAN", "starting_structure": "a calculated one from the Alexandria database"}, "values": {"sites": {"Au": {"isomer_shift_mm_per_s": null, "quadrupole_splitting_mm_per_s": -1.3, "Vzz_1e21_V_per_m2": -12.2, "asymmetry": 0, "Vzz_axis": "along c (towards a neighbouring Au)"}}}, "ground_state": {"method": "r²SCAN", "program": "dft", "energy_above_hull_meV_per_atom": 0, "magnetic_order": "none"}, "notes_on_the_results": {"notes": ["The parameters are for atoms at rest. Velocities are for the γ ray of 77.3 keV. The splitting has the sign of eQVzz, for the ground level's tabulated quadrupole moment Q of +547 mb (Stone, IAEA, INDC(NDS)-0833, 2021).", "At Au the isomer shift comes out as +4.06 mm/s.", "By Löwdin's projections in the DFT code, Au's d orbitals hold 9.60 electrons, and dxy + dx²−y² − (dxz + dyz)/2 − dz² is −0.02, with z along the axis of Vzz. These counts move charge from anions to cations, so they compare only between sites with like neighbours, and to about 0.03 electron. A positive imbalance makes Vzz more positive, but uneven p orbitals, which aren't counted, often outweigh it.", "The isomer shift is against a source in Pt, from the density at the nucleus by a straight line that is fitted to the measured shifts of 12 sites. It misses those by nearly a fifth of their range, so the shift isn't given as a value."]}, "run_times": {"this_property": ["r²SCAN single point with electric field gradients (5 atoms, 3,200 k-points): 66 s on 4 vCPUs (Intel Xeon).", "r²SCAN single point with electric field gradients on a coarser k-mesh as a check (5 atoms, 1,600 k-points): 14 s on 4 vCPUs (Intel Xeon).", "r²SCAN single point (5 atoms, 800 k-points): 24 s on 4 vCPUs (Intel Xeon).", "Together these used 6.9 vCPU-minutes."]}}